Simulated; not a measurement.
{"formula": "Cr7Al45", "space_group": "C2/m", "property": "vacancy", "of": {"defect": "Al vacancy", "charge": 0}, "method": {"name": "r²SCAN supercell, relaxed in a fixed cell", "program": "dft", "known_error": "In 25 pure metals the vacancy's energy was 0.3 eV from the measured one on average and up to 1.1 eV off; no alloy or metallic compound was checked, and of magnetic compounds only two oxides, whose O vacancies were 0.3 and 0.9 eV too high."}, "notes": ["Those differ slightly, which adds to the error of any difference between the runs, and can by itself fail a check.", "An element's sites are numbered in the order in which the structure lists them.", "The remaining notes are on the crystal's structure and ground state.", "r²SCAN puts the magnetic metals Cr, Fe and Co too low in energy beside many of their compounds, so one that has been made can seem unstable, most of all where that element is among its competing phases.", "r²SCAN can give a metal moments that are too large, or that the real one lacks, and can choose the wrong order."], "structure": {"cell": {"a": 20.454, "b": 7.501, "c": 10.857, "beta": 107.5}, "sites": [["Cr", "2a", 0, 0, 0], ["Cr", "4i", 0.2506, 0, 0.2395], ["Cr", "8j", 0.085, 0.3275, 0.4176], ["Al", "2d", 0, 0.5, 0.5], ["Al", "4i", 0.0806, 0, 0.4406], ["Al", "4i", 0.0893, 0, 0.8452], ["Al", "4i", 0.1287, 0, 0.1131], ["Al", "4i", 0.2243, 0, 0.9921], ["Al", "4i", 0.292, 0, 0.5137], ["Al", "4i", 0.3741, 0, 0.3668], ["Al", "4i", 0.3851, 0, 0.7719], ["Al", "4i", 0.4775, 0, 0.2431], ["Al", "8j", 0.0362, 0.1882, 0.2055], ["Al", "8j", 0.0455, 0.1963, 0.6222], ["Al", "8j", 0.0689, 0.3162, 0.9906], ["Al", "8j", 0.1646, 0.3068, 0.8534], ["Al", "8j", 0.1812, 0.187, 0.3543], ["Al", "8j", 0.1899, 0.1869, 0.6177], ["Al", "8j", 0.2066, 0.3118, 0.1339]], "relaxed_in": "r²SCAN", "starting_structure": "a calculated one from the Materials Project"}, "values": {"formation_energy_with_its_atom_put_in_its_element_eV": null, "element_as": null, "change_of_net_moment_muB": null}, "ground_state": {"method": "r²SCAN", "program": "dft", "energy_above_hull_meV_per_atom": 20, "magnetic_order": "antiferromagnetic"}, "notes_on_the_results": {"notes": ["Its energy isn't settled. It changes the moments of atoms over 5.2 Å away by up to 0.6 μB, so the supercell has left the crystal's magnetic state. In a supercell of 208 atoms that repeats every 13.2 Å, the calculation gave 0.64 eV for the vacancy on Al12, against fcc Al (space group Fm-3m). The vacancy is set against the supercell relaxed without it, which lies 0.04 eV above the undistorted crystal. The cell's net moment changed by 0.23 μB. A lone vacancy's energy in this crystal may be very different, so nothing here counts as a value. A learned potential (PET-OMat) gave DFT its first guess."]}, "run_times": {"this_property": ["Choice of a supercell: 1 s on 16 vCPUs (AMD EPYC).", "The learned potential PET-OMat, relaxations of a supercell with a vacancy (207 atoms, 16 defect positions): 3.1 min on 16 vCPUs (AMD EPYC).", "r²SCAN relaxation in a fixed cell, 16 runs (9 k-points, spin-polarised): from 7.9 min (207 atoms, 6 steps) to 30 min (207 atoms, 9 steps) on 16 vCPUs (AMD EPYC), summing to 5.4 h.", "r²SCAN relaxation in a fixed cell (207 atoms, 9 k-points, spin-polarised, 9 steps): 8.5 h on 16 vCPUs (AMD EPYC).", "r²SCAN single point, 13 runs (spin-polarised): from 78 s (104 atoms, 18 k-points) to 16 min (207 atoms, 9 k-points) on 16 vCPUs (AMD EPYC), summing to 1.8 h.", "r²SCAN single point, 2 runs (207 atoms, 48 k-points, spin-polarised): 15 to 53 min each on 32 vCPUs.", "r²SCAN single point, with its SCF unconverged, 4 runs (207 atoms, 9 k-points, spin-polarised): 65 to 89 min each on 16 vCPUs (AMD EPYC), summing to 5.0 h.", "r²SCAN single point, 5 runs (spin-polarised): from 45 min (207 atoms, 9 k-points) to 4.6 h (208 atoms, 48 k-points) on 32 vCPUs, summing to 11 h.", "r²SCAN single point (207 atoms, 9 k-points, spin-polarised): 70 min on 16 vCPUs (AMD EPYC).", "Together these used 726 vCPU-hours.", "Its runs, timed or not, include those on the perfect crystal, but not any shared ones behind its element's energy."]}}